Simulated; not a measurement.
{"formula": "CsAg2CeCl6", "space_group": "R-3", "property": "orbital make-up of the electronic states", "method": {"name": "r²SCAN+U (U = 1 eV on Ce), with Löwdin's projections of the states", "program": "dft", "known_error": "We haven't tested it with a U on an f shell, and without a U another choice of orbitals often changes a share by 10 to 60% of itself, and typically moves a centre by 0.1 eV, or by 0.3 for an early metal's d and 0.7 for a metal's p."}, "notes": ["The DFT code projects the states on free atoms' orbitals, made orthogonal by Löwdin's method, and our own script averages over energy, so counts and shares are approximate.", "A shell's centre is the mean energy of the middle 80% of its filled states, over all its element's atoms, and its marks are the means around their 10% and 90% points. Its count includes its share of the bonds, so a formally empty shell has one too.", "Energies are from the valence-band top, and states are counted down to −12 eV, or −17 for Cs 5p, Ce 5d and Cl 3p. A shell may have gaps between its marks, so its centre is a mean and needn't be a level. Weight in a distant band can pull a mark far out, and the centre too.", "The U lowers the filled states of the shell that it acts on and raises the empty ones, so these figures depend on its size.", "The shares of the highest filled and the lowest empty state are means over any states that are degenerate with them. Those within 0.3 eV can differ, since a flatter band nearby can outweigh that state.", "The rest of the states lies in shells that aren't named, such as most elements' outer s, or in no orbital, as between the atoms. Most metals' empty p shells aren't projected on, so their neighbours' counts and shares take in part of that weight.", "The empty d shell of Cs isn't projected on, so the other atoms' shares take in part of that weight.", "The d shell of Ce is wide enough to take in part of the neighbours' states, so its weight in the filled states can be too high.", "These states are calculated without spin–orbit coupling, which would split Ce 4f and Cs 5p.", "The remaining notes are on the crystal's structure and ground state.", "In our tests on UO₂, CeO₂ and CeF₃, the gap in r²SCAN+U was about 1 to 3 eV too narrow (against the measured gaps in Chen and Kaltsoyannis, J. Phys. Chem. C 126, 11426, 2022; Lukens et al., Chemical Science, 2023; and Itoh et al., Journal of Luminescence, 2009).", "r²SCAN+U can choose the wrong magnetic order, or give one to a crystal that really has none."], "caution": "The crystal's structure or ground state is in some doubt; see the notes after the results.", "values": {"filled_shells": {"Cs 5p": {"electrons_per_atom": 6.0, "centre_eV": -7.93, "lower_mark_eV": -8.0, "upper_mark_eV": -7.9}, "Ag 4d": {"electrons_per_atom": 9.9, "centre_eV": -2.28, "lower_mark_eV": -3.8, "upper_mark_eV": -0.9}, "Ce 5d": {"electrons_per_atom": 1.5, "centre_eV": null, "lower_mark_eV": null, "upper_mark_eV": -2.8}, "Ce 4f": {"electrons_per_atom": 1.2, "centre_eV": -0.19, "lower_mark_eV": -2.4, "upper_mark_eV": 0.0}, "Cl 3p": {"electrons_per_atom": 5.5, "centre_eV": -3.18, "lower_mark_eV": -4.1, "upper_mark_eV": -1.4}}, "shares_within_0.3_eV_of_the_valence_band_top_percent": {"Ce 4f": 100}, "shares_within_0.3_eV_of_the_conduction_band_bottom_percent": {"Ce 4f": 96, "Cl 3p": 3, "the rest": 1}, "shares_of_the_highest_filled_state_percent": {"Ce 4f": 100}, "shares_of_the_lowest_empty_state_percent": {"Ce 4f": 95, "Cl 3p": 3, "the rest": 1}, "other_spins_edge_below_the_valence_band_top_eV": 0.81, "other_spins_edge_above_the_conduction_band_bottom_eV": 0.83, "top_and_bottom_have_opposite_spins": false}, "structure": {"cell": {"a": 6.907, "c": 25.223}, "sites": [["Cs", "3a", 0, 0, 0], ["Ag", "6c", 0, 0, 0.1694], ["Ce", "3b", 0, 0, 0.5], ["Cl", "18f", -0.0021, 0.3319, 0.4382]], "relaxed_in": "r²SCAN+U (U = 1 eV on Ce)", "starting_structure": "a calculated one from the Alexandria database"}, "ground_state": {"method": "r²SCAN+U", "program": "dft", "energy_above_hull_meV_per_atom": 32, "magnetic_order": "ferromagnetic", "kind_of_order_is_decided_in_this_method": false}, "notes_on_the_results": {"notes": ["Part of Ce 5d lies far down, among the s bands, which pull its lower mark down to −15.3 eV, and can pull its centre too, which comes out at −5.25 eV, so neither is given as a value.", "The highest energy at which Cs 5p holds most of the states is −7.88 eV, and the next band begins 3.35 eV above that.", "The remaining notes are on the crystal's structure and ground state.", "The crystal's relaxation moved far from the starting structure.", "The magnetic order is undecided, since the lowest states are too close to rank with confidence.", "The electrons with a U may settle in several states, and this is the lowest that a search found in this cell."]}, "run_times": {"this_property": ["r²SCAN+U single point with density of states (10 atoms, 5×5×5 k-mesh, 10×10×10 k-mesh for the density of states, spin-polarised): 83 s on 16 vCPUs (Intel Xeon)."]}}